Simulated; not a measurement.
{"material": "amorphous Ge₃₇Ti₃₂Nb₃₁ oxide", "family": "optical oxide films and glasses", "design": {"base": "Ge", "second": "Nb", "second_percent": 31, "third": "Ti", "third_percent": 32, "fourth": null, "fourth_percent": 0}, "nominal_atomic_percent": {"Ge": 11.73, "Nb": 9.83, "O": 68.3, "Ti": 10.14}, "method": "The learned potential PET-MAD-S 1.6 cooled 6 melts of about 101 atoms (starting temperature 3300 to 3900 K) at 72 to 87 K/ps, with its pressure corrected to DFT's, to 45% of their starting temperature, and then to 300 K in a few ps. r²SCAN+rVV10 then relaxed each glass's atoms and volume at 0 K. Springs kept the hot anions from pairing. So fast a quench leaves more disorder than a real glass has, and the composition may really crystallise or unmix. VASP then calculated the cells in r²SCAN+rVV10 at one k-point, without spin. A cell counts as relaxed if no force is over 0.15 eV/Å. A learned potential proposes how the ions follow a strain or a field, and directions in which it slides are pinned. That can leave one cell's modulus a fifth too high. The moduli are Voigt's averages, an upper bound. Neighbours are counted within 1.32 times the cation's usual distance to its three nearest anions, and their means are over the cations. The mean bond length averages each kind of bond's median. The formation energy is from the elements' crystals and molecules, whose runs had their own cutoff and k-meshes, with no correction. The electrons' responses are plain r²SCAN's. The spectrum is of independent electrons on a finer mesh, with the empty bands raised by HSE06's shift. Tauc's line is fitted where α is 30,000 to 200,000 per cm, and no gap is given where it ends well below the cells' lowest transitions. The index is at 633 nm, from ε∞ in a finite field, with that spectrum's dispersion.", "check_against_measurements": {"summary": "Against measurements on dense films and bulk glasses of oxides and oxynitrides, this method's mean error, and its root-mean-square error in a change, were: density 1% low and 5% (45 cases); Young's modulus 18% low and 21% (29 cases); index 1% high and 3% (34 cases); dielectric constant κ 3% low and 37% (76 cases); Tauc gap 13% low and 23% (31 cases, and 1 with no value). Over amorphous materials of all sorts, they were 1% high and 2% for 50 bond lengths, and 1% high and 13% for 53 coordination numbers. No formation energy or thermal conductivity was compared.", "properties": {"density": {"bar": "met", "least_change_taken_as_resolved": "12%"}, "Young's modulus": {"bar": "missed, with an error in a change of 21% (23% among films), against a bar of 11% and 64% for predicting no change", "least_change_taken_as_resolved": "26%"}, "refractive index": {"bar": "missed, with an error in a change of 4.1% among films, against a bar of 3.5% and 19% for predicting no change", "least_change_taken_as_resolved": "7%"}, "dielectric constant κ": {"bar": "missed, with an error in a change of 37% (45% among films), against a bar of 15% and 90% for predicting no change", "least_change_taken_as_resolved": "57%"}, "Tauc gap": {"bar": "missed, with an error in a change of 23%, against a bar of 9% and 39% for predicting no change", "least_change_taken_as_resolved": "26%"}, "mean bond length": {"bar": "missed, with an error in a change of 2.7% among films, against a bar of 2% and 22% for predicting no change", "least_change_taken_as_resolved": "4%"}, "mean coordination number": {"bar": "missed, with an error in a change of 13% (15% among films), against a bar of 10% and 69% for predicting no change", "least_change_taken_as_resolved": "17%"}}}, "density_g_per_cm3": {"mean": 3.922, "standard_error": 0.068, "cells": 6}, "youngs_modulus_gpa": {"mean": 62.438, "standard_error": 2.947, "cells": 6}, "refractive_index": {"mean": 2.014, "standard_error": 0.02, "cells": 4}, "static_dielectric_constant": {"mean": 14.103, "standard_error": 1.059, "cells": 4}, "tauc_gap_ev": {"mean": 4.432, "standard_error": 0.04, "cells": 4}, "mean_coordination": {"mean": 4.865, "standard_error": 0.057, "cells": 6}, "mean_bond_length_angstrom": {"mean": 1.862, "standard_error": 0.007, "cells": 6}, "formation_energy_ev_per_atom": {"mean": -2.559, "standard_error": 0.005, "cells": 6}, "reuss_lower_bound_on_youngs_modulus_gpa": 54.55, "neighbours": {"Ge": {"O": {"number": 4.197, "median_distance_angstrom": 1.761}}, "Nb": {"O": {"number": 5.5, "median_distance_angstrom": 1.946}}, "O": {"Ge": {"number": 0.72, "median_distance_angstrom": 1.761}, "Nb": {"number": 0.797, "median_distance_angstrom": 1.946}, "Ti": {"number": 0.739, "median_distance_angstrom": 1.871}}, "Ti": {"O": {"number": 5.016, "median_distance_angstrom": 1.871}}}, "spectrum": {"note": "Near and below the gap it includes the defect states that so fast a quench leaves.", "photon_energy_ev": [3.4, 3.9, 4.4, 4.9, 5.4, 5.9, 6.4, 6.9, 7.4], "epsilon_2": [0.0, 0.0, 0.053, 0.653, 2.481, 3.916, 4.623, 4.53, 4.278]}, "notes_on_the_results": {"remarks": ["HSE06's highest filled and lowest empty levels at Γ, which may be a defect's, lie 4.39, 4.19, 4.51, 4.49 eV apart in the cells. It puts the six levels on each side of the gap 1.19 eV further apart, on average, than r²SCAN does.", "Tauc's line is fitted to the cells' mean r²SCAN spectrum of independent electrons, raised by that much, where α is 30,000 to 200,000 cm⁻¹. α first reaches 10,000 cm⁻¹ at 4.55 eV and 100,000 cm⁻¹ at 5.05 eV.", "The cells' own indices are 2.027, 2.051, 1.958, 2.019, and those cells' mean density is 4.005 g/cm³."]}, "run_times": ["melt and quench on the learned potential PET-MAD-S 1.6 (with VASP's single points, to correct its pressure), 6 runs (98 to 104 atoms): 8,694 to 11,466 s each on 4 vCPUs (AMD EPYC).", "r²SCAN+rVV10 relaxation in VASP, 6 runs (98 to 104 atoms): 899 to 6,023 s each on 16 vCPUs (AMD EPYC, Intel Xeon).", "r²SCAN response to a field in VASP, 4 runs (101 to 104 atoms): 2,664 to 3,203 s each on 16 vCPUs (AMD EPYC, Intel Xeon).", "r²SCAN+rVV10 force constants in VASP, 4 runs (101 to 104 atoms): 1,159 to 2,126 s each on 16 vCPUs (AMD EPYC, Intel Xeon).", "r²SCAN+rVV10 elastic constants in VASP, 6 runs (98 to 104 atoms): 1,957 to 3,072 s each on 16 vCPUs (AMD EPYC, Intel Xeon).", "HSE06 levels in VASP, 4 runs (101 to 104 atoms): 218 to 380 s each on 16 vCPUs (AMD EPYC).", "r²SCAN optical spectrum in VASP, 4 runs (101 to 104 atoms): 749 to 1,413 s each on 16 vCPUs (AMD EPYC, Intel Xeon).", "r²SCAN response to a field in VASP (again, by damped steps, as the Born charges had missed their sum rule) (101 atoms): 2,934 s on 16 vCPUs (Intel Xeon)."]}